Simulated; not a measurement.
{"formula": "GaAlO3", "space_group": "R32", "property": "surface energy and band edges", "of": {"face": "(0 0 0 1)", "terminations": ["Ga, with 3 O at 0.82 Å beneath it as cut", "Al, with 3 O at 0.84 Å beneath it as cut"]}, "method": {"name": "r²SCAN on a slab, with HSE06 for the band edges that are marked so", "program": "dft", "known_error": "In our tests on ten faces, ionisation energies were on average 0.4 eV off in HSE06 and 0.8 in r²SCAN, and up to 1.1 and 1.7 too low (MgO), and seven faces' affinities 0.3 and 0.4 eV off on average, and up to 0.9 and 1.2; the surface energy is untested."}, "notes": ["The band edges are the crystal's own, and leave out the face's states in the gap, which either side may hold.", "The cut breaks 14.6 Al–O (1.98 Å) and 14.6 Ga–O (2.07 Å) bonds per nm², for the two new faces together.", "The slab's two sides differ, so its energy and stress are their means, and any pair of numbers is in the order of the terminations.", "The slab is bare and stoichiometric. A learned potential (PET-OMat) chose its cut and starting positions, from which r²SCAN relaxed it, with its middle held. A reconstruction may have been missed.", "The remaining notes are on the crystal's structure and ground state.", "The gap in r²SCAN is typically 20 to 30% too narrow, by our tests."], "values": {"mean_surface_energy_J_per_m2": 1.52, "ionisation_energy_eV": [6.96, 6.65], "electron_affinity_eV": [2.0, 1.69], "ionisation_energy_hse06_eV": [7.65, 7.39], "electron_affinity_hse06_eV": [1.63, 1.36], "filled_surface_states_above_valence_top_eV": 0.2, "empty_surface_states_below_conduction_bottom_eV": 0.37, "mean_tensile_surface_stress_averaged_over_directions_N_per_m": -3.5, "outer_atoms_move_out_from_slab_middle_A": [{"Ga": -0.69}, {"Al": -0.71}]}, "structure": {"cell": {"a": 4.876, "c": 13.212}, "sites": [["Ga", "6c", 0, 0, 0.1043], ["Al", "6c", 0, 0, 0.3971], ["O", "9d", 0.3165, 0, 0], ["O", "9e", 0.7055, 0, 0.5]], "relaxed_in": "r²SCAN", "starting_structure": "an ordered model of a disordered alloy, made by putting other elements into a structure from the Materials Project or the Crystallography Open Database and relaxing it with the learned potential PET-OMat", "slab": {"atoms": 50, "thickness_A": 22.0, "surface_cell": {"a": 4.88, "b": 4.88, "gamma": 120.0}}}, "ground_state": {"method": "r²SCAN", "program": "dft", "energy_above_hull_meV_per_atom": 20, "magnetic_order": "none"}, "run_times": {"this_property": ["The learned potential PET-OMat, first guess at the structure, which DFT may not use (10 atoms): 9 s on 4 vCPUs (Intel Xeon).", "The learned potential PET-OMat, screening and relaxations of candidate slabs, 3 runs (at most 128 atoms): from 59 s (1 face) to 11 min (13 faces) on 16 vCPUs (AMD EPYC), summing to 14 min.", "r²SCAN single point, 6 runs (cell with vacuum): from 11 s (50 atoms, 25 k-points) to 24 s (50 atoms, 20 k-points) on 16 vCPUs, summing to 95 s.", "r²SCAN single point, 8 runs: from 6 s (10 atoms, 150 k-points) to 25 s (30 atoms, 20 k-points, cell with vacuum) on 4 vCPUs, summing to 1.9 min.", "r²SCAN relaxation in a fixed cell, 6 runs (16 k-points, cell with vacuum): from 8 s (30 atoms, 6 steps) to 25 s (50 atoms, 6 steps) on 16 vCPUs (AMD EPYC), summing to 1.7 min.", "r²SCAN single point with band energies, 3 runs (50 atoms, cell with vacuum): from 21 s (25 k-points, bands at 14 k-points) to 52 s (20 k-points, bands at 38 k-points) on 16 vCPUs, summing to 1.9 min.", "r²SCAN single point with band energies, 2 runs (10 atoms, bands at 1 k-point): 6 s (4×4×4 k-mesh) and 6 s (108 k-points) on 4 vCPUs (AMD EPYC).", "HSE06 single point with band energies (10 atoms, 4×4×4 k-mesh, bands at 3 k-points): 12 s on 16 vCPUs (Intel Xeon).", "HSE06 single point, 3 runs (30 atoms, 9 k-points, cell with vacuum): 45 s to 2.3 min each on 16 vCPUs, summing to 4.2 min.", "Together these used 6.3 vCPU-hours.", "These runs were for 3 cuts of its faces together."]}}